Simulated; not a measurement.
{"formula": "La2SeS2", "space_group": "Immm", "property": "spin–orbit splittings at the band edges", "method": {"name": "r²SCAN with spin–orbit coupling", "program": "dft", "known_error": "In our tests on 11 semiconductors with no atom heavier than tellurium, r²SCAN's split-off energies were typically 5% under the measured ones (in Carrier and Wei, arXiv:cond-mat/0403409), while its gaps are usually too narrow, and its spin splittings have had only one test against measurement (Sakano et al., arXiv:1205.3005)."}, "notes": ["The bands, and so the gap, were made self-consistent with spin–orbit coupling, with no atom moved.", "The crystal has an inversion, which with time reversal keeps every level twofold, so no band's spins are split.", "Coordinates of k are in the reciprocal axes of the conventional cell.", "The remaining notes are on the crystal's structure and ground state.", "The gap in r²SCAN+rVV10 is typically 20 to 30% too narrow, by our tests."], "caution": "The crystal's structure or ground state is in some doubt; see the notes after the results.", "structure": {"cell": {"a": 4.32, "b": 5.553, "c": 13.744}, "sites": [["La", "4i", 0, 0, 0.1563], ["Se", "2b", 0, 0.5, 0.5], ["S", "4j", 0.5, 0, 0.2936]], "relaxed_in": "r²SCAN+rVV10", "starting_structure": "a calculated one from the Alexandria database"}, "values": {"r²SCAN_gap_without_the_coupling_eV": 2.5, "r²SCAN_gap_with_the_coupling_eV": 2.5, "valence_top_at": "Γ", "conduction_bottom_at": "zone-boundary point k = (0, 0, 1)", "valence_spin_splitting_meV": 0, "valence_spin_splitting_coefficient_α_eV_Å": 0, "conduction_spin_splitting_meV": 0, "conduction_spin_splitting_coefficient_α_eV_Å": 0}, "ground_state": {"method": "r²SCAN+rVV10", "program": "dft", "energy_above_hull_meV_per_atom": 111, "magnetic_order": "none"}, "notes_on_the_results": {"notes": ["Without the coupling, neither edge is a threefold level that lies clear of the other bands, so no split-off energy is given.", "The remaining notes are on the crystal's structure and ground state.", "The crystal lies 111 meV per atom above another structure of this formula, one from our own calculations in space group Pnma."]}, "run_times": {"this_property": ["r²SCAN single point, 2 runs (5 atoms): 4 s (64 k-points) and 7 s (240 k-points) on 4 vCPUs (AMD EPYC).", "r²SCAN single point with band energies, 2 runs (5 atoms, 64 k-points): 5 s (bands at 8 k-points) and 8 s (bands at 78 k-points) on 4 vCPUs (AMD EPYC).", "r²SCAN+SOC single point with band energies (5 atoms, 64 k-points, with a search for the band edges over many further k-points): 10 s on 16 vCPUs (AMD EPYC).", "Together these used 4.3 vCPU-minutes."]}}